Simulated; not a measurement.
{"formula": "SrLaI2Br2", "space_group": "C2/c", "property": "plasma frequency and Fermi velocity", "method": {"name": "r²SCAN+rVV10", "program": "The DFT code and BoltzTraP2 26.3.1", "known_error": "In our tests on 28 metals, its plasma frequencies missed the measured ones by 13% in the median and were mostly too high, most of all in the magnets Fe and FeSn, at 1.7 and 2.6 times the measured."}, "caution": "Some of these results are doubtful; see the notes after them.", "values": {"plasma_frequency_eV": null, "rms_fermi_velocity_1e5_m_per_s": null, "resistivity_times_mean_free_path_1e-16_ohm_m2": null}, "structure": {"cell": {"a": 9.943, "b": 14.482, "c": 7.191, "beta": 125.92}, "sites": [["Sr", "4e", 0, 0.1241, 0.25], ["La", "4e", 0, 0.5, 0.25], ["I", "8f", 0.1249, 0.3161, 0.6037], ["Br", "8f", 0.1948, 0.0552, 0.756]], "relaxed_in": "r²SCAN+rVV10", "starting_structure": "a calculated one, made by putting other elements into a structure from the Materials Project or the Crystallography Open Database and relaxing it with the learned potential PET-OMat"}, "ground_state": {"method": "r²SCAN+rVV10", "program": "dft", "energy_above_hull_meV_per_atom": 5, "magnetic_order": "none"}, "notes_on_the_results": {"notes": ["The sums over the Fermi surface are at 300 K, without spin–orbit coupling. The plasma frequency is Drude's, unscreened. All electrons are taken to have one mean free path λ, which isn't calculated. Correlations that make electrons heavier are left out. The figures below failed a check, so they are only a guide, and aren't given as values.", "The plasma frequency is 2.30 eV along c, 0.23 normal to the bc plane and 0.04 along b, with a root mean square of 1.33. The root-mean-square velocity is 5.23 × 10⁵ m/s. On their own k-mesh, these sums have 0.087 states per eV and atom at the Fermi level.", "The resistivity times λ is 54.2 × 10⁻¹⁶ Ω m² along c, 2800 normal to the bc plane and 94000 along b, with a harmonic mean of 159. A product of over 999 isn't given as a value, since it is only rough, and the k-mesh's noise can make it far too low.", "The figures for some directions aren't settled, since a plasma frequency differs by 0.15 eV between the two densest k-meshes that were used.", "A plasma frequency under 0.2 eV may be mostly the k-mesh's noise.", "These figures fail our check of the slopes at some points, where the interpolated ones are about 20% too shallow.", "The remaining notes are on the crystal's structure and ground state.", "The ground state's bands, in r²SCAN+rVV10, touch or overlap only slightly, and that functional can close a real gap."]}, "run_times": {"this_property": ["r²SCAN+rVV10 single point with band energies, 35 runs (12 atoms, 60 k-points): from 18 s (bands at 54 k-points) to 2.3 min (bands at 1,105 k-points) on 16 vCPUs (Intel Xeon), summing to 48 min.", "BoltzTraP2, band interpolation and Boltzmann transport, 5 runs (12 atoms, 4 bands): from 3 s (54 irreducible k-points) to 41 s (2,866 irreducible k-points) on 4 vCPUs (AMD EPYC), summing to 56 s.", "BoltzTraP2, band interpolation and Boltzmann transport, 2 runs (12 atoms, 4 bands): 2.4 min (7,736 irreducible k-points) and 14 min (16,245 irreducible k-points) on 32 vCPUs.", "Together these used 22 vCPU-hours."]}}